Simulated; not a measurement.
{"formula": "KAcSiSe4", "space_group": "P2_1/m", "property": "Bader charges", "method": {"name": "r²SCAN+rVV10, with Bader's analysis of the density", "program": "our DFT code", "known_error": "In our tests on over 100 crystals, our DFT code's and VASP's mean charges of an element differed by 0.01 e in the median, and by about 0.3 e at most, in perchlorates, where our DFT code's match a calculation with all the electrons."}, "notes": ["A Bader charge is not an oxidation state: in a salt it's usually smaller, and in an alloy it also counts how the atoms share the space.", "Our own script averages the atoms' charges, and gives any maximum of the density on a bond between two like atoms of a non-metal or metalloid to those atoms.", "The values leave out spin–orbit coupling.", "The remaining notes are on the crystal's structure and ground state.", "The gap in r²SCAN+rVV10 is typically 20 to 30% too narrow, by our tests."], "values": {"mean_charges_e": {"K": 0.84, "Ac": 2.03, "Si": 2.26, "Se": -1.28}, "mean_basin_volumes_Å3": {"K": 22.3, "Ac": 25.3, "Si": 7.8, "Se": 38.0}}, "structure": {"cell": {"a": 6.932, "b": 6.962, "c": 9.009, "beta": 107.52}, "sites": [["K", "2e", 0.224, 0.25, 0.4318], ["Ac", "2e", 0.2675, 0.25, 0.9474], ["Si", "2e", 0.7064, 0.25, 0.8017], ["Se", "2e", 0.8801, 0.25, 0.0627], ["Se", "2e", 0.9043, 0.25, 0.6454], ["Se", "4f", 0.4943, 0.5056, 0.757]], "relaxed_in": "r²SCAN+rVV10", "starting_structure": "a calculated one from the Alexandria database"}, "ground_state": {"method": "r²SCAN+rVV10", "program": "our DFT code", "energy_above_hull_meV_per_atom": 0, "magnetic_order": "none"}, "run_times": {"this_property": ["Our DFT code, r²SCAN+rVV10 single point with Bader charges (14 atoms, 96 k-points): 43 s on 16 vCPUs (Intel Xeon)."]}}